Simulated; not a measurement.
{"formula": "CaZrSi2O7", "space_group": "C2", "property": "point defect", "of": {"defect": "N on O's site", "site": ["O", "2b", 0, 0.2338, 0.5]}, "method": {"name": "DD-RSH-CAM supercell at one k-point, with the atoms held where r²SCAN left them after a search in PBEsol, and corrected for its size", "program": "VASP 6.6.1, with our DFT code for the band gap and the permittivities, and pydefect 0.10.1 for the correction", "known_error": "Four deep acceptors' levels were 0.4 to 1.2 eV deeper than measured."}, "notes": ["VASP then ran DD-RSH-CAM on three of the defect's structures and on the perfect cell, with the atoms held. Those are the states that were stable in r²SCAN or might become so, and the hybrid hasn't tested any other charge. The valence-band top is the perfect cell's highest level, moved by r²SCAN's step from its k-point to the true top, and the gap of 8.7 eV is DD-RSH-CAM's by our DFT code. DD-RSH-CAM's share of exact exchange falls from 100% at short range to 32% at long range, which is the inverse of the crystal's electronic permittivity, and is half way between at 0.3 Å. Where a band edge is made of d levels whose shell isn't full, DD-RSH-CAM's gap can be far too wide: by 1 to 3 eV in the monoxides from MnO to NiO (Liu et al., 2020, J. Phys.: Condens. Matter 32, 015502). In our tests it is 0.7 eV too wide in TiO₂, whose shell is empty, and in LiCoO₂, whose cobalt has no moment, it is 6.5 eV where HSE06 gives 4.2.", "Each charge's spin was chosen at a k-point that splits degenerate levels, and in PBEsol unless another came close there, so a higher one may be the true one. Only the nearest neighbours are listed, so longer bonds may be left out.", "The remaining notes are on the crystal's structure and ground state.", "The gap in r²SCAN is typically 20 to 30% too narrow, by our tests."], "caution": "Some of these results are doubtful; see the notes after them.", "structure": {"cell": {"a": 6.855, "b": 8.675, "c": 4.69, "beta": 101.52}, "sites": [["Ca", "2a", 0, 0, 0], ["Zr", "2a", 0, 0.6084, 0], ["Si", "4c", 0.2132, 0.2858, 0.4186], ["O", "2b", 0, 0.2338, 0.5], ["O", "4c", 0.1247, 0.7929, 0.2802], ["O", "4c", 0.1909, 0.4469, 0.2366], ["O", "4c", 0.235, 0.6464, 0.7872]], "relaxed_in": "r²SCAN", "starting_structure": "a measured one from the Crystallography Open Database"}, "values": {"host_band_gap_eV": 8.69, "stable_charges": [1, 0, -1], "transition_levels": [{"charges": "+1/0", "above_valence_band_eV": 2.77, "below_conduction_band_eV": 5.92}, {"charges": "0/-1", "above_valence_band_eV": 4.05, "below_conduction_band_eV": 4.64}]}, "ground_state": {"method": "r²SCAN", "program": "our DFT code", "energy_above_hull_meV_per_atom": 9, "magnetic_order": "none"}, "notes_on_the_results": {"notes": ["Charges from +1 to −1 were calculated, in a supercell of 88 atoms whose images lie 10.5 Å apart. There, at one mean-value k-point, away from Γ, VASP relaxed twelve defect structures with PBEsol, and then, with r²SCAN, the best at each charge that the defect held. A relaxation stops, often at its first step in the second functional, once it is predicted to gain under 4 meV more in the first or 8 meV in the second, and that gain is counted. One that runs out of steps may have up to 50 meV left. The size correction (after Kumagai and Oba) uses a static permittivity of 8.8 to 15.3 by axis. Of three sites it is on the one that is lowest at a charge of −1, by 0.37 and 0.63 eV in PBEsol. Its other charges were started only there, and on another site its levels may differ. Of the four sites that O has, only three were calculated.", "As the Fermi level rises through the gap, the defect's charge goes from +1 to 0, then −1. (+1/0) lies 2.77 eV above the valence-band top and 5.92 eV below the conduction-band bottom. (0/−1) lies 4.05 eV above the valence-band top and 4.64 eV below the conduction-band bottom.", "Counting from the valence-band top, the study from r²SCAN's energies, in HSE06's gap of 6.6 eV, has (+1/0) at 1.38 eV; (0/−1) at 2.51 eV. That puts (+1/0) 5.22 eV and (0/−1) 4.08 eV below HSE06's conduction-band bottom.", "At a charge of −1, it has 2 Si at 1.67 Å, where O had 2 Si at 1.65 Å, and lies 0.3 Å off the site. At a charge of 0, with one unpaired electron and 80% of the atoms' spin on one N, it has 2 Si at 1.72 Å, where O had 2 Si at 1.65 Å. At a charge of +1, with two unpaired electrons and 78% of the atoms' spin on one N, it has 2 Si at 1.78 Å, where O had 2 Si at 1.65 Å, and lies 0.3 Å off the site.", "At a charge of +1, DD-RSH-CAM leaves a force of 1.6 eV/Å, net of any in the perfect cell, on an atom, so that state might gain up to some tenths of an eV by relaxing."]}, "run_times": {"this_property": ["Our DFT code, r²SCAN DFPT permittivity and Born charges with their ground state (11 atoms, 75 k-points, further k-points of its own for the field's response): 7 s on 16 vCPUs (AMD EPYC).", "Our DFT code, RPA@r²SCAN dielectric matrix at one q-point with its ground state (11 atoms, 5 k-points, 1,227 empty bands, 150 eV screening cutoff): 23 s on 16 vCPUs (AMD EPYC).", "Our DFT code, DD-RSH-CAM single point (11 atoms, 36 k-points): 32 s on 16 vCPUs (AMD EPYC).", "Our DFT code, DD-RSH-CAM's screened stand-in single point with band energies (11 atoms, 36 k-points, bands at 3 k-points): 35 s on 16 vCPUs (AMD EPYC).", "Our DFT code, r²SCAN single point (11 atoms, 75 k-points): 9 s on 4 vCPUs (AMD EPYC).", "Our DFT code, HSE06 single point with band energies (11 atoms, 36 k-points, bands at 3 k-points): 34 s on 16 vCPUs (AMD EPYC).", "Our DFT code, r²SCAN single point with band energies (11 atoms, 144 k-points, bands at 4 k-points): 11 s on 4 vCPUs (AMD EPYC).", "Our DFT code, r²SCAN DFPT Γ-point phonons, permittivity and Born charges with their ground state (11 atoms, 75 k-points, further k-points of its own for the field's response): 24 s on 16 vCPUs (AMD EPYC).", "pydefect, finite-size charge corrections, 13 runs: 2 to 3 s each on 4 vCPUs (AMD EPYC), summing to 29 s.", "Its runs, timed or not, include those on the perfect crystal, and the semilocal search for the defect's structures."]}}